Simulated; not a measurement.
{"formula": "KHSO5·H2O", "space_group": "C2/c", "property": "relaxed structure and formation energy", "method": {"name": "r²SCAN+rVV10", "program": "dft", "known_error": "On layered crystals in our tests, it missed measured formation enthalpies by 0.08 eV per atom and volumes by 1.9% on average. Its competing phases and elements may have used any of our builds. Put on one zero, their energies agreed within 0.13 meV per atom in nine of ten, but about one magnetic run in fifty ended in another state."}, "notes": ["A learned potential took the relaxation's first steps, and DFT finished it. No distortion of lower symmetry was looked for, except any that an order of spins or orbitals brings, so the crystal may be unstable against one.", "The hull is built from a list of measured and predicted phases of these elements, in the same method. Most of those were relaxed by a learned potential and then loosely by DFT, which in a few left the potential's cell as it was.", "The formation energy leaves out zero-point energy, which matters with so much hydrogen.", "A label such as H1 counts that element's sites, in the structure's order.", "The formation energy is relative to bcc K, H₂ molecules, orthorhombic S₈ and O₂ molecules.", "Our list of phases has no other structure of this formula, so none was compared.", "The gap in r²SCAN+rVV10 is typically 20 to 30% too narrow, by our tests."], "values": {"formation_energy_eV_per_atom": -1.288, "energy_above_hull_meV_per_atom": 96, "cohesive_energy_eV_per_atom": 3.84, "band_gap_eV": 5.45, "gap_is_direct": false, "least_direct_gap_eV": 5.46, "density_g_per_cm3": 2.25, "volume_Å3_per_atom": 11.44, "magnetic_order": "none", "dimensions_of_bonding": 2, "is_polar": false, "nearest_neighbours_Å": {"H–O": 0.98, "O–O": 1.45, "S–O": 1.45, "K–O": 2.72}, "neighbours": {"K": "10 O at 2.72 to 3.17 Å [1 more O at 3.39 Å]", "H1": "1 O at 1.01 Å, facing 1 O at 1.59 Å (O–H···O 175°)", "H2 and H3": "1 O at 0.98 Å, facing 1 O at 1.81 to 1.82 Å (O–H···O 164 to 169°)", "S": "4 O (2 at 1.45, 1 at 1.46 and 1 at 1.64 Å)", "O1": "2 H at 0.98 Å (103° apart) and 1 K at 2.82 Å", "O2": "1 S at 1.46 Å", "O3": "1 H at 1.01 Å, 1 O at 1.45 Å and 2 K at 2.77 and 2.94 Å", "O4": "1 O at 1.45 Å, 1 S at 1.64 Å (O–O–S 110°) and 1 K at 2.72 Å", "O5 and O6": "1 S at 1.45 Å and 3 K at 2.79 to 3.17 Å"}, "shortest_distances_of_other_pairs_Å": {"K–S": 3.5, "K–K": 3.66}, "lowest_mixture_of_other_formulas": [{"formula": "(H3O)4(SO4)2·9H2O", "space_group": "Cm", "share_of_atoms": 0.371, "formation_energy_eV_per_atom": -1.133, "structure_is_from": "the Materials Project"}, {"formula": "KHSO4", "space_group": "Pbca", "share_of_atoms": 0.343, "formation_energy_eV_per_atom": -1.707, "structure_is_from": "the Materials Project"}, {"formula": "K3HS2O8", "space_group": "C2/c", "share_of_atoms": 0.196, "formation_energy_eV_per_atom": -1.907, "structure_is_from": "the Materials Project"}, {"formula": "O2", "space_group": "C2/m", "share_of_atoms": 0.091, "formation_energy_eV_per_atom": -0.068, "structure_is_from": "the Materials Project"}], "energy_above_that_mixture_meV_per_atom": 96}, "structure": {"cell": {"a": 18.001, "b": 7.646, "c": 7.313, "beta": 90.66}, "sites": [["K", "8f", 0.1802, 0.1194, 0.3776], ["H", "8f", 0.0382, 0.1806, 0.0525], ["H", "8f", 0.047, 0.3782, 0.3762], ["H", "8f", 0.0488, 0.3126, 0.5741], ["S", "8f", 0.1516, 0.3595, 0.8568], ["O", "8f", 0.0409, 0.2718, 0.4486], ["O", "8f", 0.0787, 0.4119, 0.7873], ["O", "8f", 0.0888, 0.1235, 0.0424], ["O", "8f", 0.1369, 0.275, 0.0597], ["O", "8f", 0.1856, 0.2237, 0.7477], ["O", "8f", 0.2002, 0.4983, 0.41]], "relaxed_in": "r²SCAN+rVV10", "before_relaxation": {"source": "a calculated one from the Materials Project", "space_group": "C2/c", "cell": {"a": 18.484, "b": 7.75, "c": 7.566, "beta": 91.07}, "sites": [["K", "8f", 0.1806, 0.1214, 0.3769], ["H", "8f", 0.0425, 0.1756, 0.0432], ["H", "8f", 0.0457, 0.3687, 0.3773], ["H", "8f", 0.0498, 0.3107, 0.5737], ["S", "8f", 0.1526, 0.36, 0.8549], ["O", "8f", 0.0397, 0.2666, 0.4534], ["O", "8f", 0.0809, 0.4128, 0.7887], ["O", "8f", 0.0927, 0.1214, 0.0381], ["O", "8f", 0.1394, 0.2743, 0.0544], ["O", "8f", 0.1854, 0.2252, 0.7479], ["O", "8f", 0.2007, 0.4998, 0.4078]]}}, "notes_on_the_results": {"notes": ["The strongest bonds, judged by their lengths, form layers, and the shortest contact between those is H–O at 1.59 Å. Between atoms other than H it is O–O at 2.60 Å.", "The relaxed crystal is itself among the listed phases, one from the Materials Project, and the Materials Project or the COD lists a sample in its space group.", "No moments survive from a start with parallel spins.", "The band gap is indirect, from the zone-boundary point k = (0.5, 0.5, 0) to the zone-boundary point k = (1, 0, 0). The least direct gap lies at the zone-boundary point k = (1, 0, 0). Here k is in the reciprocal axes of the conventional cell."]}, "run_times": {"relaxation_and_ground_state": ["The learned potential PET-MAD, first guess at the structure, which DFT may not use (44 atoms): 19 s on 4 vCPUs (AMD EPYC).", "r²SCAN+rVV10 single point (44 atoms, 24 k-points, spin-polarised): 11 s on 16 vCPUs (AMD EPYC).", "r²SCAN+rVV10 relaxation, 2 runs (44 atoms): 17 s (72 k-points, 2 steps) and 27 s (24 k-points, 15 steps) on 16 vCPUs (AMD EPYC).", "r²SCAN+rVV10 single point with band energies, 2 runs (44 atoms, 24 k-points): 14 s (bands at 24 k-points) and 19 s (bands at 64 k-points) on 16 vCPUs (AMD EPYC).", "Together these used 25 vCPU-minutes."]}}